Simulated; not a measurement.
{"formula": "Sr3In3Al", "space_group": "C2/m", "property": "orbital make-up of the electronic states", "method": {"name": "r²SCAN, with Löwdin's projections of the states", "program": "our DFT code", "known_error": "In our tests on 61 crystals, our DFT code and VASP agreed within 0.05 eV on a centre and 1 point on a share nine times in ten, but another choice of orbitals often changes a share by 10 to 60% of itself, and typically moves a centre by 0.1 eV, or by 0.3 for an early metal's d and 0.7 for a metal's p."}, "notes": ["Our DFT code projects the states on free atoms' orbitals, made orthogonal by Löwdin's method, and our own script averages over energy, so counts and shares are approximate.", "A shell's centre is the mean energy of the middle 80% of its filled states, over all its element's atoms, and its marks are the means around their 10% and 90% points. Its count includes its share of the bonds, so a formally empty shell has one too.", "Energies are from the Fermi level, and states are counted down to −17 eV. A shell may have gaps between its marks, so its centre is a mean and needn't be a level. Weight in a distant band can pull a mark far out, and the centre too.", "Densities of states are of both spins, and are converged to about 5%, except beside narrow peaks and in dips. Those at the Fermi level are averaged over about 0.1 eV, so beside a steep edge they take in its tail.", "The rest of the states lies in shells that aren't named, such as most elements' outer s, or in no orbital, as between the atoms. Most metals' empty p shells aren't projected on, so their neighbours' counts and shares take in part of that weight.", "The empty d shell of Sr is projected on for the shares, and not for the counts.", "The d shell of Sr is wide enough to take in part of the neighbours' states, so its weight at the Fermi level can be too high.", "These states are calculated without spin–orbit coupling, which would split In 5p."], "values": {"filled_shells": {"In 5s": {"electrons_per_atom": 1.4, "centre_eV": -5.29, "lower_mark_eV": -7.1, "upper_mark_eV": -2.3}, "In 5p": {"electrons_per_atom": 2.7, "centre_eV": -1.54, "lower_mark_eV": -4.7, "upper_mark_eV": -0.3}, "Al 3p": {"electrons_per_atom": 2.5, "centre_eV": -2.34, "lower_mark_eV": -6.1, "upper_mark_eV": -0.5}}, "states_at_the_fermi_level_per_eV_per_atom": 0.63, "mean_states_per_eV_per_atom_in_ranges_from_the_fermi_level": {"−1.5 to 0 eV": 0.67, "−0.3 to 0 eV": 0.62, "0 to 0.3 eV": 0.44, "0 to 1.5 eV": 0.53}, "shares_at_the_fermi_level_percent": {"In 5p": 52, "Sr 4d": 36, "Al 3p": 6, "In 5s": 2, "the rest": 4}, "states_at_the_fermi_level_per_eV_per_atom_of_its_element": {"Sr 4d": 0.53, "In 5s": 0.031, "In 5p": 0.77, "Al 3p": 0.27}}, "structure": {"cell": {"a": 12.243, "b": 4.769, "c": 16.558, "beta": 110.19}, "sites": [["Sr", "4i", 0.0297, 0, 0.3862], ["Sr", "4i", 0.1061, 0, 0.9211], ["Sr", "4i", 0.2469, 0, 0.2326], ["In", "4i", 0.3569, 0, 0.4623], ["In", "4i", 0.391, 0, 0.9226], ["In", "4i", 0.4604, 0, 0.7632], ["Al", "4i", 0.2643, 0, 0.6064]], "relaxed_in": "r²SCAN", "starting_structure": "a calculated one from the Alexandria database"}, "ground_state": {"method": "r²SCAN", "program": "our DFT code", "energy_above_hull_meV_per_atom": 15, "magnetic_order": "none"}, "notes_on_the_results": {"notes": ["Within 1.5 eV of the Fermi level the density of states, per eV and atom and averaged over about 0.1 eV, is highest (0.83) at −0.60 eV. It stays above half of that from −1.78 to +0.18 eV, which reaches beyond those 1.5 eV. Within 1.5 eV of the Fermi level it is lowest (0.29) at +0.45 eV."]}, "run_times": {"this_property": ["Our DFT code, r²SCAN single point with density of states, 2 runs (14 atoms, 8×8×8 k-mesh, 15×15×15 k-mesh for the density of states): 3.8 to 4.2 min each on 16 vCPUs (AMD EPYC).", "Of these, the runs added for the analysis of the shells (methods run: r²SCAN) used 67 vCPU-minutes.", "Of these, the runs added for the analysis of the Fermi level (methods run: r²SCAN) used 61 vCPU-minutes.", "A calculation may also rest on runs that weren't added for it."]}}